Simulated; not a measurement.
{"title": "Selective deposition: binding and first reactions of RuCp₂ [bis(cyclopentadienyl)ruthenium] on Si(100)-(2×1), with one NH₂ and one H on each dimer, and every NH₂ on the same side of the row", "notation": "A star marks what is bound to the surface. Cp is cyclopentadienyl.", "series": [{"series": "Selective deposition: RuCp₂ [bis(cyclopentadienyl)ruthenium] on each surface", "what_changes": "the surface"}, {"series": "Selective deposition: each precursor on Si(100)-(2×1), with one NH₂ and one H on each dimer, and every NH₂ on the same side of the row", "what_changes": "the precursor"}], "method": {"slab": "The slab was cut from the bulk crystal, with 7 atomic layers and an H-capped back. The lowest 2 layers and their H are held. The top's arrangement is the lowest in DFT of several that annealing with the learned potential PET-MAD-S proposed. For this record DFT relaxed all but the 32 held atoms of the slab's 88 (Si₅₆N₄H₂₈), in a periodic cell of 10.87 by 10.87 Å at 90° (1.18 nm²) that is 32.5 Å high.", "dft": "Plane-wave PAW DFT, with a cutoff of 510 eV (around which the plane waves fade out), a 2×2 mesh of k-points shifted from Γ by 0.5 and 0.5 of a step, Gaussian smearing of 0.01 eV and a dipole correction. Each gas is one molecule in a box, at the same cutoff. Structures were converged on r²SCAN+rVV10's own forces, to 0.03 eV/Å unless a doubt says otherwise, by our optimiser, in which a learned potential only chooses the next point. Each energy is then a single point with a search for lower electronic states, magnetic ones included. The values in HSE06-D3(BJ), optB88-vdW, rev-vdW-DF2 and ωB97M-V are such single points on r²SCAN+rVV10's structures, and not those methods' own minima or saddles. ωB97M-V was run only where r²SCAN+rVV10 gives the slab a gap of over 1.2 eV in all the states concerned.", "search_for_poses": "Poses of the whole molecule were proposed by the learned potential PET-MAD-S 1.6.0 and another learned potential, from 240 starts and by brief heating. DFT relaxed 7 of the lowest. The bound state is the lowest that stayed whole, of those and of the reactions' own starts, and a lower one may exist.", "search_for_reactions": "The sorts of reaction were chosen by rule, from the molecule's groups and the face's sites. Each was searched with the potential PET-MAD (PET-MAD-S 1.6, learned from r²SCAN without spin), with D3(BJ) added, from many docked starts at a few sites of each kind and from the lowest poses, by climbing from half-made bonds and by driving them. A second search with a learned potential proposed further paths. DFT followed the likeliest paths of the likeliest sorts, going by their tops and by how firmly their products are held. A product is its own path's, and a lower one may lie at another site. A saddle has a negative curvature in DFT, and was followed down on both sides. No barrier was searched for between the gas, the bound state and a path's own start. A lower path, or another reaction altogether, may exist.", "warnings": "The optimiser's points go through the program's interface for dynamics, which can warn of a trajectory's energy whenever the search jumps to an unrelated structure. A real change of electronic state at a given structure shows against its single point, and is then listed as a doubt.", "states": "All of these are r²SCAN+rVV10's, unless a key names another method. An atom's number is its place in the cell, and a bonded neighbour is any atom within about 1.3 times the sum of the covalent radii, which at a saddle can be a mere contact. Energies count from the surface before the step, with any arriving gas far away. An imaginary wavenumber is from DFT's curvature along a direction that the optimiser's model gave, so its size is a lower limit. Bader's charges are left out where their basins were doubtful, and on a slab with covalent bonds between like atoms, where their signs can mislead. Löwdin's are on another scale, and are too positive by the electrons that their orbitals miss, as their mean shows. A slab's gap and edges are those of the whole thin slab at its k-points, surface states and underside included, so they aren't the material's own. Those points omit Γ, so they can overstate even the slab's gap, and serve only to compare states. Where a molecule has no bound empty level, its LUMO is a state of its box. The dipole is the whole cell's, and is positive where its positive end is on top. Positions are those of the molecule and the atoms that hold it, with the vacuum along +z."}, "known_errors": ["This method's transition states missed our check against measurements: r²SCAN+rVV10 put 18 of 19, mostly of small molecules on silicon and metals, lower against the gas than experiments do, and was off by 0.38 eV on average (76% of their mean size, or 3.7 decades in a rate at 250 °C), and rev-vdW-DF2 by 0.30 eV (59%). A second check judged r²SCAN+rVV10's mean errors by pass marks that we fixed beforehand. Its measurements are mostly of small molecules, and its desorptions mostly of weakly bound ones, near 200 K. The 55 free-energy barriers to desorption from metals were 22% off, mostly too high, which passes, but is no better than guessing one value for all (rev-vdW-DF2 was 30% off, mostly too low, and misses). Without Au and Ag r²SCAN+rVV10's error is 32%, which would miss. The 31 on bare oxides and graphite were 18% off, which passes (rev-vdW-DF2 was 29% off, and misses). The 20 prefactors of desorption were 1.5 decades off, mostly too high, which only just passes, but is no better than guessing one value for all. The 16 free-energy barriers to a first reaction on metals were 26% off, mostly too low, which misses (rev-vdW-DF2 was 26% off, mostly too low, and misses). The 14 free-energy barriers to a layer's decomposition on metals were 51% off, mostly too high, which misses, and is no better than guessing one value for all (rev-vdW-DF2 was 50% off, and misses). The worst was four times too high, in a perfect layer that left its fragments no free site, and 3 more layers gave no value. The 10 chances that a precursor reacts at a collision were 4.2 decades off, too high in 8, which misses, and is no better than guessing one value for all (rev-vdW-DF2 was 4.0 decades off, too high in 8, and misses). About half of those references are our estimates from the dose that saturates a face, whereas the calculation is for its best site. The 12 chances that H₂ or CH₄ reacts at a collision with a metal were 1.6 decades off, too high in 12, which passes (rev-vdW-DF2 was 1.0 decades off, too high in 10, and passes). The 43 full layers' densities were 27% off, which misses. On metals the outcome was right for 42 of 43 molecules that react on heating, and 18 of 27 that leave whole, which misses. Another 5 of its slowest cases hadn't ended. No rate was checked for a precursor of Mo, Ru or Hf, on a native oxide, or for any precursor on a layer.", "In r²SCAN+rVV10, 39 bound states moved by 0.02 eV on average (1% of the binding), and by 0.2 eV at most. The tops of 34 fastest reactions moved by 0.11 eV (11% of the barrier): four were lower by 0.1 to 0.5 eV, and three were higher, the worst by 0.8 and 1.2 eV. Once a slower reaction's top fell by 0.5 eV, which made it the fastest. Both searches share their potentials and their rules for sites, so they can miss the same path.", "Outside the rates, energies are electronic ones, extrapolated to no smearing, with no zero-point, thermal or entropy terms and no spin–orbit coupling. They hold for this slab and coverage, and the slab's size wasn't varied for this case.", "The face is one ideal slab, without steps, defects or impurities other than any that its description names, and it carries one such molecule in each cell.", "These are calculated steps on ideal slabs, and no forecast of whether or where a film grows, even where the methods agree. A rule that we built on such steps called 22 of 50 published cases of selective deposition rightly (44%), where always saying “no selectivity” gets 25."], "binding": {"value": {"quantity": "adsorption energy, which is negative where it binds. With its sign turned it's the barrier to desorption, if none lies in the way of adsorption", "eV": {"r²SCAN+rVV10": -0.69, "HSE06-D3(BJ)": -0.72, "optB88-vdW": -0.78, "rev-vdW-DF2": -0.61, "ωB97M-V": -0.75}, "agreement": "The slab's 5 methods with dispersion agree on the sign, and span 0.17 eV, or 25% of r²SCAN+rVV10's value."}, "relaxed_poses_above_the_lowest_in_r²SCAN+rVV10_eV": "0.00, 0.00, 0.01, 0.01, 0.02, 0.02, 1.42 (it reacted). These are the relaxations' own energies, before any search for a lower magnetic state.", "held_by": "no bond or hydrogen bond, going by distances", "shortest_distances_Å": {"its Ru to the face's H": 2.75}, "states": {"the surface alone": {"bonded_neighbours_Å": {"H74": "N73 1.01", "H88": "N86 1.01"}, "loewdin_charges_e": {"H74": 0.33, "H88": 0.33, "mean of all atoms": 0.04}, "gap_eV": {"r²SCAN+rVV10": 1.51, "HSE06-D3(BJ)": 1.96}, "band_edges_from_the_vacuum_eV": {"r²SCAN+rVV10": {"highest_filled": -4.52, "lowest_empty": -3.01}, "HSE06-D3(BJ)": {"highest_filled": -4.82, "lowest_empty": -2.85}}, "dipole_e_Å": 0.43}, "the free molecule": {"bonded_neighbours_Å": {"Ru89": "10 C at 2.18 to 2.18"}, "loewdin_charges_e": {"Ru89": 0.64, "mean of all atoms": 0.04}, "homo_lumo_gap_eV": {"r²SCAN+rVV10": 4.29, "HSE06-D3(BJ)": 5.16}}, "the bound molecule": {"bonded_neighbours_Å": {"H74": "N73 1.01", "H88": "N86 1.01", "Ru89": "10 C at 2.18 to 2.20"}, "loewdin_charges_e": {"H74": 0.29, "H88": 0.29, "Ru89": 0.63, "mean of all atoms": 0.04}, "gap_eV": {"r²SCAN+rVV10": 1.54, "HSE06-D3(BJ)": 1.99}, "dipole_e_Å": 0.76}}, "vibrations": {"method": "r²SCAN+rVV10, harmonic, with imaginary wavenumbers written as negative", "moving_atoms": "C10H10Ru", "zero_point_energy_less_the_reactants_eV": 0.03, "wavenumbers_per_cm": [3235, 3232, 3227, 3223, 3222, 3218, 3211, 3209, 3209, 3195, 1432, 1432, 1432, 1430, 1386, 1384, 1365, 1363, 1269, 1266, 1122, 1119, 1070, 1065, 1059, 1055, 1015, 1015, 1004, 1004, 923, 905, 904, 893, 867, 859, 850, 847, 839, 834, 825, 820, 819, 816, 608, 607, 601, 599, 450, 450, 390, 390, 383, 330, 167, 159, 78, 72, 68, 48, 41, 29, 13]}, "positions_Å": "N73 2.84 5.71 16.48; H74 2.37 5.19 17.22; N86 -0.28 2.59 16.48; H88 0.24 3.06 17.22; Ru89 1.07 4.36 19.50; C90 -0.11 5.54 18.07; C91 0.64 6.42 18.91; C92 0.22 6.21 20.26; C93 -0.78 5.20 20.26; C94 -0.99 4.79 18.91; H95 -0.04 5.47 17.00; H96 1.39 7.13 18.57; H97 0.60 6.73 21.13; H98 -1.30 4.82 21.12; H99 -1.69 4.04 18.56; C100 2.49 2.94 18.60; C101 1.57 2.23 19.42; C102 1.71 2.71 20.76; C103 2.72 3.72 20.77; C104 3.20 3.86 19.43; H105 2.65 2.78 17.54; H106 0.89 1.46 19.09; H107 1.15 2.36 21.62; H108 3.06 4.27 21.63; H109 3.98 4.54 19.10"}, "reactions": [{"sort": "exchange of its C₅H₅ with the face's N–H", "equation": "N–H* + RuCp₂ → N–Ru(C₅H₅)* + CpH", "reacting_bonds": {"where_the_path's_search_began": "at an NH₂ bonded to one Si, with that group's own hydrogen", "bonds_to_form": ["H74–C100", "Ru89–N73"], "bonds_to_break": ["N73–H74"], "bonds_free_to_break_or_stay": ["Ru89–C100", "Ru89–C101", "Ru89–C102", "Ru89–C103", "Ru89–C104"]}, "outcome": "One saddle was found on the path. The product has a lower form, which a learned potential found and DFT relaxed, and the way to it wasn't calculated.", "doubts": ["Its rate, and any one energy for its whole equation, let the by-product leave as the product takes its settled form, which has more bonds to the face. No barrier to that was searched for, so the rate is an upper limit.", "Some of these results are doubtful; see the notes after them."], "values": [{"quantity": "barrier, from the bound molecule to the highest saddle", "eV": {"r²SCAN+rVV10": 2.32, "HSE06-D3(BJ)": 2.49, "optB88-vdW": 2.15, "rev-vdW-DF2": 2.19, "ωB97M-V": 2.81}, "agreement": "The slab's 5 methods with dispersion span 0.66 eV, or 28% of r²SCAN+rVV10's value."}, {"quantity": "energy of the highest saddle, from the reactants apart", "eV": {"r²SCAN+rVV10": 1.63, "HSE06-D3(BJ)": 1.77, "optB88-vdW": 1.38, "rev-vdW-DF2": 1.57, "ωB97M-V": 2.06}, "agreement": "The slab's 5 methods with dispersion agree on the sign, and span 0.68 eV, or 42% of r²SCAN+rVV10's value."}, {"quantity": "reaction energy with all the products on the surface, from the reactants apart", "eV": {"r²SCAN+rVV10": 1.05, "HSE06-D3(BJ)": 1.2, "optB88-vdW": 0.81, "rev-vdW-DF2": 1.02, "ωB97M-V": 1.32}, "agreement": "The slab's 5 methods with dispersion agree on the sign, and span 0.51 eV, or 49% of r²SCAN+rVV10's value."}, {"quantity": "reaction energy with the by-product in the gas, from the reactants apart", "eV": {"r²SCAN+rVV10": 2.58, "HSE06-D3(BJ)": 2.55, "optB88-vdW": 2.21, "rev-vdW-DF2": 2.4, "ωB97M-V": 2.65}, "agreement": "The slab's 5 methods with dispersion agree on the sign, and span 0.44 eV, or 17% of r²SCAN+rVV10's value."}, {"quantity": "the same, with the product in its settled form", "eV": {"r²SCAN+rVV10": 1.61, "HSE06-D3(BJ)": 1.65, "optB88-vdW": 1.36, "rev-vdW-DF2": 1.48, "ωB97M-V": 1.88}, "agreement": "The slab's 5 methods with dispersion agree on the sign, and span 0.52 eV, or 32% of r²SCAN+rVV10's value."}, {"quantity": "desorption energy of the by-product, which includes the surface's relaxation afterwards, with no barrier searched for", "eV": {"r²SCAN+rVV10": 1.53, "HSE06-D3(BJ)": 1.35, "optB88-vdW": 1.4, "rev-vdW-DF2": 1.39, "ωB97M-V": 1.33}, "agreement": "The slab's 5 methods with dispersion agree on the sign, and span 0.20 eV, or 13% of r²SCAN+rVV10's value."}], "notes": ["Where two minima follow each other on the path, the saddle between them wasn't located. They can differ in conformation or in bonding."], "states": [{"state": "the path's start", "is": "a minimum", "energy_eV": -0.67, "lengths_Å": {"H74–C100": 2.68, "Ru89–N73": 3.73, "N73–H74": 1.02, "Ru89–C100": 2.19, "Ru89–C101": 2.18, "Ru89–C102": 2.18, "Ru89–C103": 2.19, "Ru89–C104": 2.2}, "bonded_neighbours_Å": {"N73": "H74 1.02, H75 1.02, Si49 1.73", "H74": "N73 1.02", "Ru89": "10 C at 2.18 to 2.20", "C100": "H105 1.08, C101 1.43, C104 1.43, Ru89 2.19", "C101": "H106 1.08, C100 1.43, C102 1.43, Ru89 2.18", "C102": "H107 1.08, C103 1.43, C101 1.43, Ru89 2.18", "C103": "H108 1.08, C102 1.43, C104 1.43, Ru89 2.19", "C104": "H109 1.08, C100 1.43, C103 1.43, Ru89 2.20"}, "loewdin_charges_e": {"N73": -0.84, "H74": 0.29, "Ru89": 0.63, "C100": -0.18, "C101": -0.18, "C102": -0.18, "C103": -0.19, "C104": -0.19, "mean of all atoms": 0.04}, "gap_eV": {"r²SCAN+rVV10": 1.54, "HSE06-D3(BJ)": 1.98}, "dipole_e_Å": 0.7}, {"state": "intermediate 1", "is": "a minimum", "energy_eV": 0.86, "lengths_Å": {"H74–C100": 2.09, "Ru89–N73": 2.28, "N73–H74": 1.03, "Ru89–C100": 3.1, "Ru89–C101": 2.47, "Ru89–C102": 2.14, "Ru89–C103": 2.39, "Ru89–C104": 3.04}}, {"state": "the saddle", "is": "a saddle", "energy_eV": 1.63, "lengths_Å": {"H74–C100": 1.29, "Ru89–N73": 2.13, "N73–H74": 1.42, "Ru89–C100": 2.95, "Ru89–C101": 2.33, "Ru89–C102": 2.14, "Ru89–C103": 2.48, "Ru89–C104": 2.99}, "angles_deg": {"N73–H74–C100": 144, "Ru89–C100–H74": 63, "H74–N73–Ru89": 93, "C100–Ru89–N73": 58, "C101–Ru89–N73": 79, "C102–Ru89–N73": 111, "C103–Ru89–N73": 99, "C104–Ru89–N73": 72}, "imaginary_wavenumber_per_cm": 1017, "bonded_neighbours_Å": {"N73": "H75 1.02, Si49 1.75, Ru89 2.13", "H74": "C100 1.29", "Ru89": "8 C at 2.11 to 2.48, N73 2.13", "C100": "H105 1.09, H74 1.29, C104 1.44, C101 1.49", "C101": "H106 1.08, C102 1.42, C100 1.49, Ru89 2.33", "C102": "H107 1.08, C101 1.42, C103 1.44, Ru89 2.14", "C103": "H108 1.08, C104 1.39, C102 1.44, Ru89 2.48", "C104": "H109 1.08, C103 1.39, C100 1.44"}, "loewdin_charges_e": {"N73": -0.81, "H74": 0.23, "Ru89": 0.73, "C100": -0.29, "C101": -0.23, "C102": -0.19, "C103": -0.22, "C104": -0.09, "mean of all atoms": 0.04}, "gap_eV": {"r²SCAN+rVV10": 1.52, "HSE06-D3(BJ)": 1.97}, "dipole_e_Å": 0.62}, {"state": "the path's end", "is": "a minimum", "energy_eV": 1.05, "lengths_Å": {"H74–C100": 1.09, "Ru89–N73": 2.11, "N73–H74": 2.3, "Ru89–C100": 2.77, "Ru89–C101": 2.19, "Ru89–C102": 2.12, "Ru89–C103": 2.17, "Ru89–C104": 2.29}, "bonded_neighbours_Å": {"N73": "H75 1.02, Si49 1.70, Ru89 2.11", "H74": "C100 1.09", "Ru89": "N73 2.11, 9 C at 2.12 to 2.29", "C100": "H74 1.09, H105 1.10, C101 1.51, C104 1.52", "C101": "H106 1.08, C102 1.42, C100 1.51, Ru89 2.19", "C102": "H107 1.08, C101 1.42, C103 1.44, Ru89 2.12", "C103": "H108 1.08, C104 1.41, C102 1.44, Ru89 2.17", "C104": "H109 1.08, C103 1.41, C100 1.52, Ru89 2.29"}, "loewdin_charges_e": {"N73": -0.87, "H74": 0.2, "Ru89": 0.83, "C100": -0.25, "C101": -0.21, "C102": -0.15, "C103": -0.15, "C104": -0.17, "mean of all atoms": 0.04}, "gap_eV": {"r²SCAN+rVV10": 1.51, "HSE06-D3(BJ)": 1.97}, "dipole_e_Å": 1.01}, {"state": "the surface after the step", "is": "a minimum", "lengths_Å": {"Ru89–N73": 1.92}, "bonded_neighbours_Å": {"N73": "H75 1.03, Si49 1.74, Ru89 1.92", "Ru89": "N73 1.92, C91 2.08, C90 2.08, C92 2.15, C94 2.16, C93 2.20"}, "loewdin_charges_e": {"N73": -0.88, "Ru89": 0.57, "mean of all atoms": 0.04}, "gap_eV": {"r²SCAN+rVV10": 1.52, "HSE06-D3(BJ)": 1.96}, "band_edges_from_the_vacuum_eV": {"r²SCAN+rVV10": {"highest_filled": -4.24, "lowest_empty": -2.72}, "HSE06-D3(BJ)": {"highest_filled": -4.48, "lowest_empty": -2.51}}, "dipole_e_Å": 0.63}, {"state": "the leaving gas", "is": "a molecule of C₅H₆", "lengths_Å": {"H74–C100": 1.1}, "bonded_neighbours_Å": {"H74": "C100 1.10", "C100": "H105 1.10, H74 1.10, C104 1.50, C101 1.50", "C101": "H106 1.08, C102 1.35, C100 1.50", "C102": "H107 1.08, C101 1.35, C103 1.46", "C103": "H108 1.08, C104 1.35, C102 1.46", "C104": "H109 1.08, C103 1.35, C100 1.50"}, "loewdin_charges_e": {"H74": 0.23, "C100": -0.28, "C101": -0.14, "C102": -0.14, "C103": -0.14, "C104": -0.14, "mean of all atoms": 0.04}, "homo_lumo_gap_eV": {"r²SCAN+rVV10": 4.15, "HSE06-D3(BJ)": 5.0}}, {"state": "the settled product", "bonded_neighbours_Å": {"N73": "H75 1.02, Si49 1.74, Ru89 1.96", "Ru89": "H80 1.70, N73 1.96, C93 2.14, C94 2.16, C90 2.16, C92 2.21, C91 2.22, Si52 2.56"}, "loewdin_charges_e": {"N73": -0.82, "Ru89": 0.63, "mean of all atoms": 0.04}, "gap_eV": {"r²SCAN+rVV10": 1.48, "HSE06-D3(BJ)": 1.98}, "dipole_e_Å": 0.7}], "positions_Å": {"the saddle": "Si49 3.28 4.89 15.07; N73 3.05 5.43 16.73; H74 2.14 6.49 16.98; H75 3.88 5.97 16.98; Ru89 2.53 4.38 18.50; C90 4.36 3.34 18.71; C91 3.45 2.45 18.04; C92 2.35 2.21 18.92; C93 2.58 2.90 20.14; C94 3.81 3.62 20.01; H95 5.29 3.71 18.33; H96 3.57 2.03 17.06; H97 1.49 1.60 18.68; H98 1.92 2.91 20.99; H99 4.26 4.25 20.76; C100 1.40 7.03 17.88; C101 2.07 6.57 19.12; C102 1.27 5.58 19.75; C103 0.22 5.25 18.81; C104 0.25 6.17 17.77; H105 1.35 8.08 17.62; H106 2.86 7.12 19.62; H107 1.30 5.27 20.78; H108 -0.53 4.49 18.96; H109 -0.44 6.17 16.93", "the surface after the step": "Si49 3.21 4.93 14.96; N73 2.74 5.35 16.59; H75 2.14 6.19 16.62; Ru89 2.78 4.57 18.34; C90 4.40 3.47 19.06; C91 3.37 2.59 18.57; C92 2.20 2.79 19.38; C93 2.51 3.77 20.37; C94 3.85 4.19 20.18; H95 5.40 3.56 18.67; H96 3.46 1.89 17.75; H97 1.25 2.28 19.26; H98 1.82 4.18 21.09; H99 4.36 4.96 20.75"}, "notes_on_the_results": {"doubts": ["Intermediate 1 lies 1.53 eV above the path's start. No path up to it was converged, so a higher saddle may lie there."]}}, {"sort": "exchange of its C₅H₅ with the face's Si–H", "equation": "Si–H* + RuCp₂ → Si–Ru(C₅H₅)* + CpH", "reacting_bonds": {"where_the_path's_search_began": "at a SiH bonded to three Si, with that group's own hydrogen", "bonds_to_form": ["H82–C92", "Ru89–Si54"], "bonds_to_break": ["Si54–H82"], "bonds_free_to_break_or_stay": ["Ru89–C90", "Ru89–C91", "Ru89–C92", "Ru89–C93", "Ru89–C94"]}, "outcome": "Three saddles were found on the path. The product has a lower form, which a learned potential found and DFT relaxed, and the way to it wasn't calculated.", "clusters": "A value “on a cluster” is the slab's in HSE06-D3(BJ), plus the named method's less HSE06-D3(BJ)'s on C10H21NRuSi4, which is cut from each structure around the reacting atoms, with H on its 8 cut bonds. A gas is its own cluster. Those runs are the DFT code's, all-electron and scalar-relativistic, with the functionals in x2c-TZVPPall with added diffuse functions, and with no counterpoise correction. Whatever the cluster leaves out, such as most of a molecule's binding by dispersion, stays the hybrid's. As a test of the cut, the change from r²SCAN+rVV10 to HSE06-D3(BJ) in the barrier differs by 0.03 eV between cluster and slab, or 1% of that value.", "values": [{"quantity": "barrier, from the bound molecule to the highest saddle", "eV": {"r²SCAN+rVV10": 2.29, "HSE06-D3(BJ)": 2.39, "optB88-vdW": 2.11, "rev-vdW-DF2": 2.18}, "agreement": "The slab's 4 methods with dispersion span 0.28 eV, or 12% of r²SCAN+rVV10's value."}, {"quantity": "energy of the highest saddle, from the reactants apart", "eV": {"r²SCAN+rVV10": 1.61, "HSE06-D3(BJ)": 1.67, "optB88-vdW": 1.33, "rev-vdW-DF2": 1.56, "ωB97M-V on a cluster": 1.99}, "agreement": "The slab's 4 methods with dispersion agree on the sign, and span 0.34 eV, or 21% of r²SCAN+rVV10's value."}, {"quantity": "reaction energy with all the products on the surface, from the reactants apart", "eV": {"r²SCAN+rVV10": 1.39, "HSE06-D3(BJ)": 1.4, "optB88-vdW": 1.14, "rev-vdW-DF2": 1.37, "ωB97M-V on a cluster": 1.7}, "agreement": "The slab's 4 methods with dispersion agree on the sign, and span 0.26 eV, or 19% of r²SCAN+rVV10's value."}, {"quantity": "reaction energy with the by-product in the gas, from the reactants apart", "eV": {"r²SCAN+rVV10": 1.8, "HSE06-D3(BJ)": 1.67, "optB88-vdW": 1.57, "rev-vdW-DF2": 1.69, "ωB97M-V on a cluster": 1.78}, "agreement": "The slab's 4 methods with dispersion agree on the sign, and span 0.23 eV, or 13% of r²SCAN+rVV10's value."}, {"quantity": "the same, with the product in its settled form", "eV": {"r²SCAN+rVV10": 1.68, "HSE06-D3(BJ)": 1.55, "optB88-vdW": 1.46, "rev-vdW-DF2": 1.57}, "agreement": "The slab's 4 methods with dispersion agree on the sign, and span 0.22 eV, or 13% of r²SCAN+rVV10's value."}, {"quantity": "desorption energy of the by-product, which includes the surface's relaxation afterwards, with no barrier searched for", "eV": {"r²SCAN+rVV10": 0.41, "HSE06-D3(BJ)": 0.27, "optB88-vdW": 0.43, "rev-vdW-DF2": 0.32, "ωB97M-V on a cluster": 0.07}, "agreement": "The slab's 4 methods with dispersion agree on the sign, and span 0.16 eV, or 39% of r²SCAN+rVV10's value."}], "notes": ["Where two minima follow each other on the path, the saddle between them wasn't located. They can differ in conformation or in bonding."], "states": [{"state": "saddle 1", "is": "a saddle", "energy_eV": 1.61, "lengths_Å": {"H82–C92": 2.74, "Ru89–Si54": 3.55, "Si54–H82": 1.58, "Ru89–C90": 2.13, "Ru89–C91": 2.15, "Ru89–C92": 2.14, "Ru89–C93": 2.12, "Ru89–C94": 2.1}, "angles_deg": {"Si54–H82–C92": 131, "Ru89–C92–H82": 46, "H82–Si54–Ru89": 2, "C90–Ru89–Si54": 109, "C91–Ru89–Si54": 77, "C92–Ru89–Si54": 85, "C93–Ru89–Si54": 122, "C94–Ru89–Si54": 143}, "imaginary_wavenumber_per_cm": 133, "bonded_neighbours_Å": {"Si54": "H82 1.58, Si45 2.35, Si46 2.36, Si55 2.42", "H82": "Si54 1.58, Ru89 1.98", "Ru89": "H82 1.98, 8 C at 2.10 to 2.39", "C90": "H95 1.08, C91 1.42, C94 1.44, Ru89 2.13", "C91": "H96 1.08, C90 1.42, C92 1.44, Ru89 2.15", "C92": "H97 1.08, C93 1.42, C91 1.44, Ru89 2.14", "C93": "H98 1.08, C92 1.42, C94 1.44, Ru89 2.12", "C94": "H99 1.08, C90 1.44, C93 1.44, Ru89 2.10"}, "loewdin_charges_e": {"Si54": 0.1, "H82": -0.11, "Ru89": 0.67, "C90": -0.15, "C91": -0.15, "C92": -0.17, "C93": -0.15, "C94": -0.15, "mean of all atoms": 0.04}, "gap_eV": {"r²SCAN+rVV10": 1.03, "HSE06-D3(BJ)": 1.57}, "dipole_e_Å": 0.63, "other_bonds_since_the_reactants": "Ru89–C100 and Ru89–C101 parted"}, {"state": "the path's end", "is": "a minimum", "energy_eV": 1.39, "lengths_Å": {"H82–C92": 1.17, "Ru89–Si54": 2.44, "Si54–H82": 3.1, "Ru89–C90": 3.26, "Ru89–C91": 2.24, "Ru89–C92": 2.4, "Ru89–C93": 3.42, "Ru89–C94": 3.82}, "bonded_neighbours_Å": {"Si54": "Si45 2.38, Si46 2.40, Si55 2.46, Ru89 2.44", "H82": "C92 1.17, Ru89 1.88", "Ru89": "H82 1.88, C104 2.14, C103 2.15, C100 2.15, C102 2.16, C101 2.23, C91 2.24, C92 2.40, Si54 2.44", "C90": "H95 1.08, C91 1.38, C94 1.43", "C91": "H96 1.09, C90 1.38, C92 1.50, Ru89 2.24", "C92": "H97 1.09, H82 1.17, C93 1.49, C91 1.50, Ru89 2.40", "C93": "H98 1.08, C94 1.36, C92 1.49", "C94": "H99 1.08, C93 1.36, C90 1.43"}, "loewdin_charges_e": {"Si54": -0.14, "H82": 0.15, "Ru89": 0.55, "C90": -0.12, "C91": -0.21, "C92": -0.23, "C93": -0.14, "C94": -0.14, "mean of all atoms": 0.04}, "gap_eV": {"r²SCAN+rVV10": 0.86, "HSE06-D3(BJ)": 1.45}, "dipole_e_Å": 0.98, "other_bonds_since_the_reactants": "H82–Ru89 formed"}, {"state": "the surface after the step", "is": "a minimum", "lengths_Å": {"Ru89–Si54": 2.42}, "bonded_neighbours_Å": {"Si54": "Si45 2.36, Si46 2.36, Si55 2.37, Ru89 2.42", "Ru89": "C104 2.09, C103 2.10, C102 2.15, C101 2.17, C100 2.21, N83 2.22, Si54 2.42"}, "loewdin_charges_e": {"Si54": -0.18, "Ru89": 0.51, "mean of all atoms": 0.04}, "gap_eV": {"r²SCAN+rVV10": 1.12, "HSE06-D3(BJ)": 1.83}, "band_edges_from_the_vacuum_eV": {"r²SCAN+rVV10": {"highest_filled": -3.85, "lowest_empty": -2.73}, "HSE06-D3(BJ)": {"highest_filled": -4.21, "lowest_empty": -2.38}}, "dipole_e_Å": 0.76, "other_bonds_since_the_reactants": "N83–Ru89 formed"}, {"state": "the settled product", "bonded_neighbours_Å": {"Si54": "Si45 2.36, Si46 2.36, Si55 2.37, Ru89 2.42", "Ru89": "C103 2.09, C102 2.11, C101 2.14, C100 2.17, C104 2.20, N83 2.20, Si54 2.42"}, "loewdin_charges_e": {"Si54": -0.19, "Ru89": 0.52, "mean of all atoms": 0.04}, "gap_eV": {"r²SCAN+rVV10": 1.18, "HSE06-D3(BJ)": 1.83}, "dipole_e_Å": 0.73}]}], "rates": {"about": "Rates are by transition-state theory, from each named method's energies on r²SCAN+rVV10's structures, with a value for each temperature. The spread is the range of the methods' logarithms. rev-vdW-DF2 and optB88-vdW are close kin, so their agreement shows little. Gases are ideal, with their translation, rigid rotation, symmetry number and spin. Calculated vibrations are r²SCAN+rVV10's harmonic ones, of the whole molecule and of the surface's light atoms that it engages. A small imaginary one counts as real, and any under 50 cm⁻¹ is raised to that. Estimated vibrations come from a rule of ours, which turns a gas's rigid motions into soft vibrations and is fitted to calculated ones, so their prefactors are only typical ones. On 919 calculated states, most of them outside that fit, it misses the free energy's thermal part by 12% on average (about 13-fold in a rate at 280 °C), and by far more with bulky ligands, so it's shifted to match a like calculated state where there is one. Every site is taken to cover 0.2 nm², to match the calculated one, to ignore its neighbours and to trap each molecule that strikes it while it's empty. Desorption follows from that by detailed balance. “At once” marks a constant over kT/h, about 10¹³ s⁻¹, where this theory fails and no spread is given. A reaction's rate is how fast an unreacted site is converted for good, if that were its only reaction. A product can fall back until its by-product leaves, or until a further step uses it up, which is assumed to take a second. Only the time that a site spends unreacted is counted, so a rate can exceed that step's. The rate includes the wait for a molecule, so it can't exceed the collisions, and methods that all reach that limit may still differ on the barrier. Tunnelling, other conformers and a weakly bound molecule's free gliding are left out, so the spread isn't the whole error. These are single steps on an ideal face, and not rates of growth.", "celsius": [150, 250, 350, 450], "gas_pressure_Pa": 10, "log10_collisions_with_a_site_per_second": [4.2, 4.2, 4.1, 4.1], "the_whole_molecule": {"vibrations": "calculated", "entropy_of_adsorption_J_per_mol_K_at_250_C_and_1_bar": -163, "desorption": {"log10_prefactor_per_second_at_250_C": 16.5, "arrhenius_activation_energy_eV_at_250_C": {"r²SCAN+rVV10": 0.57, "rev-vdW-DF2": 0.5, "optB88-vdW": 0.66, "HSE06-D3(BJ)": 0.61, "ωB97M-V": 0.63}, "log10_rate_constant_per_second": {"r²SCAN+rVV10": [9.7, 11.0, 11.9, 12.5], "rev-vdW-DF2": [10.5, 11.7, 12.4, 13.0], "optB88-vdW": [8.6, 10.1, 11.1, 11.8], "HSE06-D3(BJ)": [9.2, 10.6, 11.6, 12.2], "ωB97M-V": [9.0, 10.4, 11.4, 12.0], "spread": [1.9, 1.6, 1.3, 1.2]}}, "log10_share_of_sites_taken_if_it_did_not_react": {"r²SCAN+rVV10": [-5.4, -6.8, -7.7, -8.3], "rev-vdW-DF2": [-6.3, -7.5, -8.3, -8.9], "optB88-vdW": [-4.4, -5.9, -7.0, -7.7], "HSE06-D3(BJ)": [-5.0, -6.5, -7.4, -8.1], "ωB97M-V": [-4.7, -6.2, -7.2, -7.9], "spread": [1.9, 1.6, 1.3, 1.2]}}, "reactions": [{"equation": "N–H* + RuCp₂ → N–Ru(C₅H₅)* + CpH", "vibrations": "calculated and estimated", "over_its_transition_state_from_the_bound_molecule": {"log10_prefactor_per_second_at_250_C": 13.5, "arrhenius_activation_energy_eV_at_250_C": {"r²SCAN+rVV10": 2.21, "rev-vdW-DF2": 2.07, "optB88-vdW": 2.04, "HSE06-D3(BJ)": 2.38, "ωB97M-V": 2.69}, "log10_rate_constant_per_second": {"r²SCAN+rVV10": [-12.7, -7.7, -4.3, -1.8], "rev-vdW-DF2": [-11.2, -6.4, -3.2, -0.9], "optB88-vdW": [-10.8, -6.1, -3.0, -0.7], "HSE06-D3(BJ)": [-14.7, -9.3, -5.7, -3.0], "ωB97M-V": [-18.5, -12.4, -8.2, -5.2], "spread": [7.7, 6.3, 5.2, 4.5]}}, "log10_reverse_rate_constant_per_second": {"r²SCAN+rVV10": [7.6, 8.6, 9.3, 9.9], "rev-vdW-DF2": [7.9, 8.9, 9.5, 10.0], "optB88-vdW": [7.8, 8.8, 9.5, 10.0], "HSE06-D3(BJ)": [7.8, 8.8, 9.5, 10.0], "ωB97M-V": [5.7, 7.1, 8.1, 8.7], "spread": [2.2, 1.8, 1.4, 1.3]}, "log10_chance_that_a_colliding_molecule_reacts_before_it_leaves": {"r²SCAN+rVV10": [-22.4, -18.7, -16.1, -14.3], "rev-vdW-DF2": [-21.7, -18.1, -15.7, -13.9], "optB88-vdW": [-19.3, -16.2, -14.1, -12.5], "HSE06-D3(BJ)": [-24.0, -20.0, -17.2, -15.2], "ωB97M-V": [-27.5, -22.8, -19.6, -17.2], "spread": [8.2, 6.6, 5.5, 4.7]}, "log10_rate_per_site_per_second_if_it_were_the_only_reaction": {"r²SCAN+rVV10": [-18.1, -14.5, -12.0, -10.2], "rev-vdW-DF2": [-17.4, -13.9, -11.5, -9.8], "optB88-vdW": [-15.1, -12.0, -9.9, -8.4], "HSE06-D3(BJ)": [-19.8, -15.8, -13.1, -11.1], "ωB97M-V": [-23.2, -18.6, -15.5, -13.1], "spread": [8.1, 6.6, 5.6, 4.7]}}, {"equation": "Si–H* + RuCp₂ → Si–Ru(C₅H₅)* + CpH", "vibrations": "calculated", "over_its_transition_state_from_the_bound_molecule": {"log10_prefactor_per_second_at_250_C": 13.6, "log10_rate_constant_per_second": {"r²SCAN+rVV10": [-13.0, -8.0, -4.5, -2.0], "rev-vdW-DF2": [-11.7, -6.9, -3.6, -1.2], "optB88-vdW": [-10.8, -6.2, -3.0, -0.7], "HSE06-D3(BJ)": [-14.2, -8.9, -5.3, -2.7], "spread": [3.4, 2.7, 2.3, 2.0]}}, "log10_rate_per_site_per_second_if_it_were_the_only_reaction": {"r²SCAN+rVV10": [-18.5, -14.8, -12.2, -10.4], "rev-vdW-DF2": [-18.0, -14.4, -11.9, -10.1], "optB88-vdW": [-15.3, -12.1, -10.0, -8.4], "HSE06-D3(BJ)": [-19.2, -15.3, -12.7, -10.8], "spread": [3.9, 3.2, 2.7, 2.4]}}]}, "run_times": ["placing of the adsorbate's starts, by geometry alone: 4 s on 4 vCPUs (AMD EPYC).", "relaxations with a learned potential, and not DFT, 2 runs (109 atoms): 3 to 33 s each on one shared H100.", "anneals by molecular dynamics, and relaxations with a learned potential, and not DFT, 3 runs (98 to 109 atoms): 21 to 59 s each on one shared H100.", "search for poses with the learned potential PET-MAD-S 1.6.0 and D3 (109 atoms): 1,531 s on 16 vCPUs (AMD EPYC).", "r²SCAN+rVV10 relaxation, with the learned potential PET-MAD choosing the steps, 15 runs (88 to 109 atoms): 37 to 490 s each on 16 vCPUs (AMD EPYC, Intel Xeon).", "r²SCAN+rVV10 single point, with a search for lower electronic states, 21 runs (88 to 109 atoms): 54 to 629 s each on 16 vCPUs (AMD EPYC, Intel Xeon).", "r²SCAN+rVV10 relaxation of a molecule in the DFT code, with the learned potential PET-MAD choosing the steps, 3 runs (11 to 21 atoms): 24 to 41 s each on 8 vCPUs (AMD EPYC).", "r²SCAN+rVV10 single point of a molecule in the DFT code, with a search for lower electronic states, 3 runs (11 to 21 atoms): 41 to 50 s each on 8 vCPUs (AMD EPYC).", "search for the step's paths with the learned potential PET-MAD and D3(BJ), 2 runs (109 atoms): 4,459 to 4,919 s each on 16 vCPUs (AMD EPYC).", "first guesses at the step's saddles with the learned potential PET-MAD and D3(BJ), 2 runs (109 atoms): 288 to 389 s each on 16 vCPUs (AMD EPYC, Intel Xeon).", "searches for saddles and their ends with a learned potential, and not DFT, 6 runs (109 atoms): 19 to 448 s each on one shared H100.", "turning groups about their bonds, with no energies, 2 runs: 3 s each on 4 vCPUs (AMD EPYC).", "checks of the proposed structures with the learned potential PET-MAD and D3(BJ), 2 runs (109 atoms): 239 to 578 s each on 8 vCPUs (AMD EPYC).", "r²SCAN+rVV10 search for saddles and their ends in the DFT code, with the learned potential PET-MAD choosing the steps, 2 runs (109 atoms): 758 to 1,598 s each on 32 vCPUs (AMD EPYC).", "r²SCAN+rVV10 search for saddles and their ends in the DFT code, with the learned potential PET-MAD choosing the steps, 4 runs (109 atoms): 300 to 2,628 s each on 16 vCPUs (AMD EPYC, Intel Xeon).", "rev-vdW-DF2 single point, with a search for lower electronic states, 4 runs (88 to 109 atoms): 43 to 292 s each on 16 vCPUs (AMD EPYC, Intel Xeon).", "optB88-vdW single point, with a search for lower electronic states, 4 runs (88 to 109 atoms): 38 to 358 s each on 16 vCPUs (AMD EPYC, Intel Xeon).", "HSE06-D3(BJ) single point, with a search for lower electronic states, 4 runs (88 to 109 atoms): 272 to 2,966 s each on 16 vCPUs (AMD EPYC, Intel Xeon).", "rev-vdW-DF2 single point of a molecule in the DFT code, with a search for lower electronic states, 3 runs (11 to 21 atoms): 24 to 52 s each on 8 vCPUs (AMD EPYC, Intel Xeon).", "optB88-vdW single point of a molecule in the DFT code, with a search for lower electronic states, 3 runs (11 to 21 atoms): 22 to 55 s each on 8 vCPUs (AMD EPYC, Intel Xeon).", "HSE06-D3(BJ) single point of a molecule in the DFT code, with a search for lower electronic states (21 atoms): 8 s on one H200.", "HSE06-D3(BJ) single point of a molecule in the DFT code, with a search for lower electronic states, 2 runs (11 atoms): 29 to 67 s each on 8 vCPUs (AMD EPYC, Intel Xeon).", "rev-vdW-DF2 single points on 6 structures in the DFT code, with a search for lower electronic states (109 atoms): 1,114 s on 16 vCPUs (Intel Xeon).", "optB88-vdW single points on 6 structures in the DFT code, with a search for lower electronic states (109 atoms): 1,183 s on 16 vCPUs (Intel Xeon).", "HSE06-D3(BJ) single points on 6 structures in the DFT code, with a search for lower electronic states (109 atoms): 11,255 s on 16 vCPUs (Intel Xeon).", "a run of the DFT code that needed more memory, 2 runs (98 atoms): 1,632 to 2,695 s each on 16 vCPUs (AMD EPYC, Intel Xeon).", "ωB97M-V single point, with a search for lower electronic states (98 atoms): 2,040 s on 32 vCPUs (AMD EPYC).", "ωB97M-V single point of a molecule in the DFT code, with a search for lower electronic states (21 atoms): 20 s on one H200.", "ωB97M-V single point of a molecule in the DFT code, with a search for lower electronic states (11 atoms): 76 s on 8 vCPUs (AMD EPYC).", "ωB97M-V single point, with a search for lower electronic states, 2 runs (88 to 109 atoms): 1,076 to 2,226 s each on 16 vCPUs (AMD EPYC).", "rev-vdW-DF2 single points on 4 structures in the DFT code, with a search for lower electronic states (109 atoms): 367 s on 16 vCPUs (Intel Xeon).", "optB88-vdW single points on 4 structures in the DFT code, with a search for lower electronic states (109 atoms): 296 s on 16 vCPUs (AMD EPYC).", "HSE06-D3(BJ) single points on 4 structures in the DFT code, with a search for lower electronic states (109 atoms): 1,765 s on 16 vCPUs (AMD EPYC).", "ωB97M-V single points on 4 structures in the DFT code, with a search for lower electronic states (109 atoms): 6,871 s on 32 vCPUs (AMD EPYC).", "r²SCAN+rVV10 force constants by finite differences in the DFT code, 11 runs (88 to 109 atoms): 82 to 2,503 s each on 16 vCPUs (AMD EPYC, Intel Xeon).", "r²SCAN+rVV10 force constants by finite differences in the DFT code, 2 runs (11 to 21 atoms): 286 to 1,027 s each on 8 vCPUs (AMD EPYC).", "single points of a molecule or a capped cluster in HSE06-D3(BJ), ωB97M-V, r²SCAN+rVV10, in a triple-zeta basis, in the DFT code, 9 runs (11 to 37 atoms): 9 to 152 s each on 8 vCPUs (AMD EPYC, Intel Xeon)."]}